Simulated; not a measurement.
{"formula": "Nb2VFe3", "space_group": "R-3m", "property": "magnetic moments under pressure", "method": {"name": "r²SCAN, from cells of slightly less and more volume with the shape and atoms relaxed, at 0 K", "program": "dft", "known_error": "In our tests of r²SCAN on three strongly magnetic metals, the net moment's fall with pressure was within 12% of the measured one in two of them, but three times too small in YFe₂, and in 29 crystals whose d ln m/d ln V was 1 or more, another meta-GGA found no magnetic order in half, and typically differed by a factor of two in the rest."}, "notes": ["The remaining notes are on the crystal's structure and ground state.", "r²SCAN can give a metal moments that are too large, or that the real one lacks, and can choose the wrong order."], "values": {"log_moment_slope_with_log_volume": 1.3, "hydrostatic_bulk_modulus_GPa": 188}, "structure": {"cell": {"a": 4.885, "c": 12.077}, "sites": [["Nb", "6c", 0, 0, 0.3731], ["V", "3a", 0, 0, 0], ["Fe", "9d", 0.5, 0, 0.5]], "relaxed_in": "r²SCAN", "starting_structure": "a calculated one from the Alexandria database"}, "ground_state": {"method": "r²SCAN", "program": "dft", "energy_above_hull_meV_per_atom": 0, "magnetic_order": "antiferromagnetic"}, "notes_on_the_results": {"notes": ["With 2% less and more volume (steps of 0.02 in ln V), and the shape and atoms relaxed, in the same magnetic order, the pressure changes by +3.91 and −3.60 GPa, which is a bulk modulus of 188 GPa. Each 1% of volume changes a by 0.33% and c by 0.34%.", "The integral of the spin density's size, which is 1.41 μB per atom, changes by −2.64% when squeezed and by +2.55% when stretched, so d ln m/d ln V is 1.30."]}, "run_times": {"this_property": ["r²SCAN relaxation in a fixed cell, 5 runs (12 atoms, 500 k-points, spin-polarised): from 15 s (1 step) to 28 s (3 steps) on 16 vCPUs (AMD EPYC), summing to 1.9 min."]}}